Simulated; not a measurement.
{"formula": "CsPr(CO3)2", "space_group": "P-1", "property": "lattice thermal conductivity", "of": {"temperature_K": 300}, "method": {"name": "the phonons' Boltzmann equation with three-phonon, four-phonon and isotope scattering, and wave-like tunnelling between branches, on forces from r²SCAN", "program": "Our DFT code, phono3py 4.13 and FourPhonon 1.3, with our own scripts for the force constants", "known_error": "In our tests near 300 K, some in PBEsol, crystals that were too anharmonic for this method or had imaginary modes came out at 0.3 to 4 times the measured value."}, "notes": ["An element's sites are numbered in the order in which the structure lists them.", "Wavevectors q are in the reciprocal axes of the conventional cell.", "Our tests of these vibrations against measurement had no crystal with a partly filled 4f shell in the core.", "The remaining notes are on the crystal's structure and ground state.", "Pr is calculated as trivalent, with its 4f electrons held in the core, so their moment and levels are left out. Its PAW file is pslibrary's, regenerated with an added f projector that was set by agreement with VASP.", "Pr's filled 4f level can really lie above the anions' bands, and narrow the gap greatly.", "The gap in r²SCAN is usually too narrow, unless a real 4f level lies inside it."], "caution": "Some of these results are doubtful; see the notes after them.", "structure": {"cell": {"a": 8.602, "b": 8.902, "c": 8.972, "alpha": 98.48, "beta": 96.2, "gamma": 115.22}, "sites": [["Cs", "2i", 0.2393, 0.1888, 0.0296], ["Cs", "2i", 0.2416, 0.029, 0.5356], ["Pr", "2i", 0.2443, 0.7146, 0.039], ["Pr", "2i", 0.2609, 0.5209, 0.548], ["C", "2i", 0.004, 0.7279, 0.7115], ["C", "2i", 0.0247, 0.2887, 0.7897], ["C", "2i", 0.4178, 0.6011, 0.2663], ["C", "2i", 0.4555, 0.8591, 0.7557], ["O", "2i", 0.0457, 0.6307, 0.6181], ["O", "2i", 0.0631, 0.421, 0.898], ["O", "2i", 0.0946, 0.8037, 0.8465], ["O", "2i", 0.105, 0.8505, 0.2025], ["O", "2i", 0.1132, 0.2968, 0.6843], ["O", "2i", 0.1321, 0.2553, 0.3379], ["O", "2i", 0.2775, 0.6153, 0.2892], ["O", "2i", 0.3965, 0.7258, 0.8174], ["O", "2i", 0.4438, 0.8313, 0.6098], ["O", "2i", 0.4702, 0.626, 0.1406], ["O", "2i", 0.4783, 0.9917, 0.1617], ["O", "2i", 0.4968, 0.5624, 0.3736]], "relaxed_in": "r²SCAN", "starting_structure": "a measured one from the Crystallography Open Database"}, "values": {"conductivity_W_per_m_K": null}, "ground_state": {"method": "r²SCAN", "program": "our DFT code", "energy_above_hull_meV_per_atom": 0, "magnetic_order_without_4f_moments": "none"}, "notes_on_the_results": {"notes": ["The conductivity isn't settled, since the calculation gives its phonons a mean width of 8.9% of their frequencies, which is too wide for the method, whose limit is 8%. That width may be the method's error, since the crystal has stiff bonds, with phonons up to 1586 cm⁻¹, and where such bonds swing, as in a molecular ion, this method can overstate four-phonon scattering. Without four-phonon scattering, whose calculated rates are unsure once they are so high, the mean width would be 2.8%. The fitted force constants give no imaginary phonon.", "The solution itself came to 0.73 W/(m K), as a mean over directions. That and the figures below may be far off, and count as no values. In our tests, crystals that were too anharmonic mostly came out at 0.4 to 0.9 times their measured conductivities, but CuI at 4 times. The force constants were fitted to the forces in 142 randomly displaced supercells, with Born charges found by perturbation theory in our DFT code with r²SCAN.", "By direction, the solution came to 0.74 W/(m K) along a, 0.65 along b and 0.81 along c, and its principal values are 0.63, 0.74 and 0.82. The lowest lies 14° from the normal to a and c.", "The heat capacity is 1.80 MJ/(m³ K). In displacements as large as classical thermal motion's, the cubic forces are 13% of the harmonic ones. The strongest bonds set that figure, which says little of a loosely held atom. Over all the modes, most of which carry little heat, the phonons' widths are on average 8.9% of their frequencies, and would be 2.8% without four-phonon scattering. Four-phonon collisions make 39% of the scattering of those that carry the heat.", "Half of the heat is carried by phonons below 33 cm⁻¹, and nine tenths below 97, in a spectrum that reaches 1586 and whose widest gap runs from 327 to 667. Half is carried by free paths of over 16 nm, in modes that hold 0.34% of the heat capacity. Half is carried by phonons that are faster than 2.2 km/s, and half by those that live longer than 5.5 ps. These medians follow whichever modes still carry the heat, so more scattering can raise them.", "By frequency, in steps of 25 cm⁻¹ from zero, the shares of the heat are 39, 42, 7, 3, 1, 1, 1, 1, 1 and 1%, with 4% above 250. By branch, counted from the lowest at each wavevector, the first 6 carry 29, 29, 21, 1, 1 and 1%, and the other 114 together 19%.", "These are the 8 modes with the largest shares of the heat on this mesh of 125 wavevectors, each with its number of equivalent wavevectors, its frequency, speed and lifetime, and their joint share: branch 3 at q = (1/5, −1/5, 0), ×2, 35 cm⁻¹, 3.6 km/s, 8.6 ps, 5.6%; branch 1 at q = (1/5, −1/5, 0), ×2, 20 cm⁻¹, 2.2 km/s, 17 ps, 4.3%; branch 2 at q = (0, 0, 1/5), ×2, 19 cm⁻¹, 2.5 km/s, 15 ps, 4.0%; branch 2 at q = (1/5, −1/5, 0), ×2, 20 cm⁻¹, 2.3 km/s, 14 ps, 3.8%; branch 3 at q = (0, 0, 1/5), ×2, 33 cm⁻¹, 3.9 km/s, 5.5 ps, 3.7%; branch 2 at q = (1/5, 0, 0), ×2, 22 cm⁻¹, 2.3 km/s, 14 ps, 3.6%; branch 3 at q = (0, 1/5, −1/5), ×2, 38 cm⁻¹, 3.3 km/s, 6.3 ps, 3.1%; branch 1 at q = (0, 1/5, 0), ×2, 15 cm⁻¹, 2.2 km/s, 14 ps, 3.0%. The modes nearest Γ also stand for the longer waves that the mesh misses, so their shares, and those of the lowest frequencies, depend on the mesh. The four-phonon rates are sampled at random, so the lifetime and share of a mode that is scattered mostly that way can be far off.", "It would be 51% higher without four-phonon scattering, the same with one isotope of each element, and the same by relaxation times. Tunnelling between modes gives 43% of it, or 0.31 W/(m K), which is left out of the shares of the heat above. Our own correction for the longest sound waves, which phono3py's mesh samples poorly, gives 14% of the conductivity. In grains of 100 nm, whose walls scatter every phonon, it is 0.66 W/(m K), or 90% as much. That includes 0.31 W/(m K) of tunnelling, which was calculated again with the walls' scattering added to the modes' widths. Of the heat in those grains, tunnelling aside, half is carried below 33 cm⁻¹ and nine tenths below 128, and the lowest three branches carry 74%. With tunnelling, the conductivity within such a grain is 0.67 W/(m K) along a, 0.58 along b and 0.74 along c. Tunnelling isn't calculated again for the mean values without four-phonon scattering and with one isotope of each element, but is held at 0.31 W/(m K).", "By the fitted force constants, the lowest optical mode at Γ is 48 cm⁻¹, with 85% of its kinetic energy on Cs (56% on Cs1 and 29% on Cs2); and the lowest mode of the waves that double the cell, at q = (0, 1/2, 0), is 30 cm⁻¹, with 45% of its kinetic energy on Pr (24% on Pr2 and 20% on Pr1), 27% on Cs (24% on Cs1) and 24% on O. Under 40 cm⁻¹ the fit can be off by tens of cm⁻¹, and can hide a weak instability. A mode can be low because its atoms are heavy, so these shares needn't show which atom is held most loosely.", "At 300 K its phonons are strongly damped. Heat then also shifts their frequencies, which is left out, and can change the value by a third or more. The widths and the four-phonon share may be too high, and the conductivity too low, since the crystal has stiff bonds, with phonons up to 1586 cm⁻¹, and where such bonds swing, as in a molecular ion, this method can overstate four-phonon scattering. The 4f levels of Pr, which scatter phonons and hold heat in a real crystal, are left out.", "A separate calculation of its harmonic spectrum, by frozen waves, found no imaginary mode at its own wavevectors."]}, "run_times": {"this_property": ["Drawing of randomly displaced supercells: 9 s on 4 vCPUs (Intel Xeon).", "Our DFT code, r²SCAN single point, 144 runs: from 8 s (120 atoms, 2 k-points) to 1.8 min (200 atoms, 4 k-points) on 16 vCPUs, summing to 78 min.", "Our DFT code, r²SCAN single point, 2 runs (120 atoms, 1 k-point): 42 to 43 s each on 4 vCPUs (Intel Xeon).", "Our DFT code, r²SCAN DFPT permittivity and Born charges with their ground state (40 atoms, 18 k-points): 6.9 min on 16 vCPUs (Intel Xeon).", "phono3py and FourPhonon, phonon Boltzmann transport with three-phonon scattering and randomly sampled four-phonon processes, after a fit of force constants to given forces (40 atoms, 125 three-phonon q-points): 62 min on 16 vCPUs (AMD EPYC).", "Together these used 39 vCPU-hours."]}}